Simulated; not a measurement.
{"formula": "Ca2YNpN4", "space_group": "P2/m", "property": "band gap", "method": {"name": "HSE06, without phonons or spin–orbit coupling", "program": "dft", "known_error": "We have no test on such magnets, and in our tests on four magnetic dioxides of actinides HSE06 missed the measured gap by 0.3 eV on average."}, "notes": ["The least direct gap is taken within one spin.", "Spin–orbit coupling, which is left out, splits a partly filled f shell, and may change this gap markedly.", "Coordinates of k are in the reciprocal axes of the conventional cell.", "The remaining notes are on the crystal's structure and ground state.", "A partly filled 5f shell has several states in r²SCAN, and a calculation can end in one that is up to 0.1 eV per atom above the lowest, with another gap and another ranking of the magnetic orders.", "The ground state's moments on neptunium are the spins alone, without the orbital moments that spin–orbit coupling brings. The real moments on neptunium, and their order, may be quite different, or they may vanish.", "r²SCAN puts the filled 5f levels of neptunium too high and the empty ones too low, so the real gap may be much wider than r²SCAN's.", "r²SCAN can choose the wrong magnetic order, or give one to a crystal that really has none."], "caution": "Some of these results are doubtful; see the notes after them.", "values": {"band_gap_eV": 1.72, "gap_type": "indirect, but nearly direct", "valence_top_at": "zone-boundary point k = (0.5, 0.5, −0.5)", "conduction_bottom_at": "Γ", "least_direct_gap_eV": 1.74, "least_direct_gap_at": "Γ", "band_gap_with_spin_orbit_eV": null}, "structure": {"cell": {"a": 5.943, "b": 3.513, "c": 5.984, "beta": 108.34}, "sites": [["Ca", "1a", 0, 0, 0], ["Ca", "1e", 0.5, 0.5, 0], ["Y", "1f", 0, 0.5, 0.5], ["Np", "1g", 0.5, 0, 0.5], ["N", "2m", 0.2661, 0, 0.7116], ["N", "2n", 0.2633, 0.5, 0.2736]], "relaxed_in": "r²SCAN", "starting_structure": "a calculated one from the Alexandria database"}, "ground_state": {"method": "r²SCAN", "program": "dft", "energy_above_hull_meV_per_atom": 8, "band_gap_eV": 0.33, "band_gap_with_spin_orbit_eV": 0.35, "magnetic_order": "ferromagnetic", "kind_of_order_is_decided_in_this_method": false}, "notes_on_the_results": {"notes": ["Both edges belong to the majority spin.", "HSE06's state is the lower of two that were found with the d or f orbitals filled differently, by 1 meV per atom.", "HSE06 with spin–orbit coupling isn't set up here for magnets. The change that the coupling makes in r²SCAN would leave a gap of 1.74 eV, but what it does to this partly filled shell there needn't hold in HSE06.", "The remaining notes are on the crystal's structure and ground state.", "The magnetic order is undecided, since the lowest states are too close to rank with confidence.", "The gap depends on the order: in r²SCAN and on the same k-points, another state, with opposed spins and no net moment, has a gap that is 0.13 eV wider."]}, "run_times": {"this_property": ["HSE06 single point with band energies, 2 runs (8 atoms, 54 k-points, bands at 6 k-points, spin-polarised): 1.9 min each on 16 vCPUs (Intel Xeon).", "PBEsol+U single point, 2 runs (8 atoms, 24 k-points, spin-polarised): 4 to 51 s each on 4 vCPUs.", "PBEsol+U search for the lowest filling of the orbitals (8 atoms, 24 k-points, spin-polarised, light settings): 12 s on 4 vCPUs (AMD EPYC).", "Together these used 65 vCPU-minutes."]}}